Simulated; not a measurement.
{"formula": "MgRuAl11", "space_group": "C2/m", "property": "electric field gradients and quadrupole couplings", "method": {"name": "r²SCAN", "program": "dft", "known_error": "In our tests on 74 crystals, 83 quadrupole couplings of various elements lay typically 10% from the measured ones, and within 25% four times in five, though small ones can be far off."}, "notes": ["The gradients are for atoms at rest. Vzz is the tensor's principal value of largest size. A coupling is the size of eQVzz/h, for the isotope's tabulated quadrupole moment Q (Stone, IAEA, INDC(NDS)-0833, 2021). A site's number counts its element's sites in the structure's order."], "caution": "Some of these results are doubtful; see the notes after them.", "values": {"sites": {"Mg": {"Vzz_1e21_V_per_m2": -0.61, "asymmetry": 0.45, "isotope": "25Mg", "quadrupole_coupling_size_MHz": 2.94, "highest_NQR_line_MHz": 0.852}, "Ru": {"Vzz_1e21_V_per_m2": 0.96, "asymmetry": 0.34, "isotope": "101Ru", "quadrupole_coupling_size_MHz": 10.7, "highest_NQR_line_MHz": 3.13}, "Al1": {"Vzz_1e21_V_per_m2": -2.7, "asymmetry": 0.73, "Vzz_axis": "towards a neighbouring Ru", "isotope": "27Al", "quadrupole_coupling_size_MHz": 9.59, "highest_NQR_line_MHz": 2.65}, "Al2": {"Vzz_1e21_V_per_m2": 1.27, "asymmetry": 0.25, "Vzz_axis": "at 72° to its shortest bond (to Al)", "isotope": "27Al", "quadrupole_coupling_size_MHz": 4.49, "highest_NQR_line_MHz": 1.33}, "Al3": {"Vzz_1e21_V_per_m2": -2.24, "asymmetry": 0.83, "Vzz_axis": "towards a neighbouring Ru", "isotope": "27Al", "quadrupole_coupling_size_MHz": 7.94, "highest_NQR_line_MHz": 2.16}, "Al4": {"Vzz_1e21_V_per_m2": -1.25, "asymmetry": 0.62, "Vzz_axis": "at 47° to its shortest bond (to Al)", "isotope": "27Al", "quadrupole_coupling_size_MHz": 4.42, "highest_NQR_line_MHz": 1.25}}}, "structure": {"cell": {"a": 5.196, "b": 12.853, "c": 6.833, "beta": 110.5}, "sites": [["Mg", "2a", 0, 0, 0], ["Ru", "2d", 0, 0.5, 0.5], ["Al", "2c", 0, 0, 0.5], ["Al", "4e", 0.25, 0.25, 0], ["Al", "8j", 0.1012, 0.3943, 0.2165], ["Al", "8j", 0.1834, 0.1718, 0.3581]], "relaxed_in": "r²SCAN", "starting_structure": "a calculated one from the Alexandria database"}, "ground_state": {"method": "r²SCAN", "program": "dft", "energy_above_hull_meV_per_atom": 80, "magnetic_order": "none"}, "notes_on_the_results": {"notes": ["By Löwdin's projections, Al1's p orbital along the axis of Vzz holds 0.80 electrons, and the two across it 0.74 each on average; Al2's p orbital along the axis of Vzz holds 0.74 electrons, and the two across it 0.73 each on average; Al3's p orbital along the axis of Vzz holds 0.77 electrons, and the two across it 0.73 each on average. These counts move charge from anions to cations, so they compare only between sites with like neighbours, and to about 0.03 electron. In our tests an imbalance of under 0.2 electron followed the gradient poorly.", "At Mg and Ru, a coarser mesh of k-points may change the gradient by up to a quarter, or by 0.04 × 10²¹ V/m² where it is small.", "Where the asymmetry is near 1, Vzz's sign and axis say little."]}, "run_times": {"this_property": ["r²SCAN single point with electric field gradients, 2 runs (13 atoms): 8 s (450 k-points) and 12 s (900 k-points) on 16 vCPUs (AMD EPYC).", "r²SCAN single point (13 atoms, 450 k-points): 11 s on 16 vCPUs (AMD EPYC).", "Together these used 8.3 vCPU-minutes."]}}